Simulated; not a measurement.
{"formula": "Ca2Ag4Zn3In", "space_group": "P-4m2", "property": "plasma frequency and Fermi velocity", "method": {"name": "r²SCAN", "program": "The DFT code and BoltzTraP2 26.3.1", "known_error": "In our tests on 28 metals, its plasma frequencies missed the measured ones by 13% in the median and were mostly too high, most of all in the magnets Fe and FeSn, at 1.7 and 2.6 times the measured."}, "notes": ["BoltzTraP2 interpolated the bands from 1632 irreducible k-points. The sums over the Fermi surface are at 300 K, without spin–orbit coupling. The plasma frequency is Drude's, unscreened. All electrons are taken to have one mean free path λ, which isn't calculated. Correlations that make electrons heavier are left out."], "values": {"plasma_frequency_eV": 5.52, "rms_fermi_velocity_1e5_m_per_s": 7.84, "resistivity_times_mean_free_path_1e-16_ohm_m2": 13.6, "lowest_plasma_frequency_eV": 3.57, "highest_plasma_frequency_eV": 6.27, "resistivity_times_mean_free_path_along_best_axis_1e-16_ohm_m2": 10.6, "resistivity_times_mean_free_path_along_worst_axis_1e-16_ohm_m2": 30.3}, "structure": {"cell": {"a": 4.224, "c": 11.783}, "sites": [["Ca", "2g", 0, 0.5, 0.2454], ["Ag", "1a", 0, 0, 0], ["Ag", "1b", 0.5, 0.5, 0], ["Ag", "2g", 0, 0.5, 0.652], ["Zn", "1c", 0.5, 0.5, 0.5], ["Zn", "2g", 0, 0.5, 0.8671], ["In", "1d", 0, 0, 0.5]], "relaxed_in": "r²SCAN", "starting_structure": "a calculated one from the Alexandria database"}, "ground_state": {"method": "r²SCAN", "program": "dft", "energy_above_hull_meV_per_atom": 68, "magnetic_order": "none"}, "notes_on_the_results": {"notes": ["The plasma frequency is 6.27 eV in the ab plane and 3.57 along c, with a root mean square of 5.52. On their own k-mesh, these sums have 0.40 states per eV and atom at the Fermi level.", "The resistivity times λ is 10.6 × 10⁻¹⁶ Ω m² in the ab plane and 30.3 along c, with a harmonic mean of 13.6."]}, "run_times": {"this_property": ["r²SCAN single point with band energies (10 atoms, 200 k-points, bands at 50 k-points): 43 s on 4 vCPUs (Intel Xeon).", "r²SCAN single point with band energies, 9 runs (10 atoms, 200 k-points): from 16 s (bands at 105 k-points) to 65 s (bands at 320 k-points) on 16 vCPUs, summing to 5.1 min.", "BoltzTraP2, band interpolation and Boltzmann transport, 5 runs (10 atoms, 10 bands): from 5 s (50 irreducible k-points) to 27 s (1,632 irreducible k-points) on 4 vCPUs (AMD EPYC), summing to 69 s.", "Together these used 90 vCPU-minutes."]}}